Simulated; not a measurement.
{"formula": "TiPd", "space_group": "Pmma", "property": "shifts of the vibrations at Γ with pressure", "method": {"name": "harmonic modes at Γ, from force constants by displacements in r²SCAN, in cells with 2% less and more volume, with the shape and atoms relaxed, in the same magnetic order", "program": "The DFT code, with our own scripts for the modes and their slopes", "known_error": "In our only test on a metal, Sb, the slope was nearly twice the measured one, while in 14 insulators without moments, half of 62 measured slopes, all under 10 cm⁻¹ per GPa, were met within 0.4."}, "notes": ["A Grüneisen parameter is −d ln ν/d ln V, and a slope is that times the frequency over the bulk modulus, both at zero pressure and 0 K.", "In our tests, two codes' Grüneisen parameters differed by up to 0.15 for lines above 170 cm⁻¹, and mostly by up to 0.4 for those from 90 to 150, and none under 90 was compared. For a line near 90 cm⁻¹ that pressure softens fast, they were −5.9 and −4.4.", "The k-points can move a metal's low modes far: in our tests a denser mesh raised one by half in one metal, and made a large imaginary one real in another.", "Wavevectors q are in the reciprocal axes of the conventional cell.", "The remaining notes are on the crystal's structure and ground state.", "A real form can lie above another if it is made at high pressure or temperature. DFT can also misrank two forms, as r²SCAN puts rutile above anatase, and hcp Co above bcc.", "r²SCAN can give a metal moments that are too large, or that the real one lacks, and can choose the wrong order."], "caution": "Some of these results are doubtful; see the notes after them.", "values": {"highest_mode_slope_cm-1_per_GPa": 3.7, "highest_mode_gruneisen_parameter": 2.67, "least_gruneisen_parameter_of_modes_from_50_cm-1": 1.2, "modes": [{"frequency_cm-1": 76, "symmetry": "B2g", "allowed_in": "Raman", "gruneisen_parameter": 2.9, "slope_cm-1_per_GPa": 1.4, "kinetic_energy_and_motion": "Pd 60%, Ti 40%"}, {"frequency_cm-1": 92, "symmetry": "B3g", "allowed_in": "Raman", "gruneisen_parameter": 1.8, "slope_cm-1_per_GPa": 1.0, "kinetic_energy_and_motion": "Pd 99%"}, {"frequency_cm-1": 102, "symmetry": "B3g", "allowed_in": "Raman", "gruneisen_parameter": 1.9, "slope_cm-1_per_GPa": 1.2, "kinetic_energy_and_motion": "Ti 99%"}, {"frequency_cm-1": 133, "symmetry": "Ag", "allowed_in": "Raman", "gruneisen_parameter": 1.2, "slope_cm-1_per_GPa": 1.0, "kinetic_energy_and_motion": "Pd 78%, Ti 22%"}, {"frequency_cm-1": 160, "symmetry": "B2u", "allowed_in": "infrared", "gruneisen_parameter": 2.1, "slope_cm-1_per_GPa": 2.1, "kinetic_energy_and_motion": "Ti 69%, Pd 31%"}, {"frequency_cm-1": 174, "symmetry": "B1u", "allowed_in": "infrared", "gruneisen_parameter": 2.91, "slope_cm-1_per_GPa": 3.1, "kinetic_energy_and_motion": "Ti 69%, Pd 31%"}, {"frequency_cm-1": 195, "symmetry": "B3u", "allowed_in": "infrared", "gruneisen_parameter": 2.22, "slope_cm-1_per_GPa": 2.7, "kinetic_energy_and_motion": "Ti 69%, Pd 31%"}, {"frequency_cm-1": 215, "symmetry": "Ag", "allowed_in": "Raman", "gruneisen_parameter": 2.6, "slope_cm-1_per_GPa": 3.5, "kinetic_energy_and_motion": "Ti 78%, Pd 22%"}, {"frequency_cm-1": 224, "symmetry": "B2g", "allowed_in": "Raman", "gruneisen_parameter": 2.67, "slope_cm-1_per_GPa": 3.7, "kinetic_energy_and_motion": "Ti 60%, Pd 40%"}], "bulk_modulus_GPa": 162, "percent_change_of_axes_for_1_percent_of_volume": {"a": 0.3, "b": 0.36, "c": 0.34}}, "structure": {"cell": {"a": 4.504, "b": 2.84, "c": 4.856}, "sites": [["Ti", "2e", 0.25, 0, 0.1931], ["Pd", "2f", 0.25, 0.5, 0.6824]], "relaxed_in": "r²SCAN", "starting_structure": "a calculated one from the Materials Project"}, "ground_state": {"method": "r²SCAN", "program": "dft", "energy_above_hull_meV_per_atom": 6, "magnetic_order": "antiferromagnetic", "kind_of_order_is_decided_in_this_method": false}, "notes_on_the_results": {"notes": ["If it's really a metal, free electrons largely hide the infrared lines.", "Its harmonic spectrum, by frozen waves, leaves it unsettled whether any mode is imaginary. The lowest came out at 15i cm⁻¹ at q = (1/4, 0, 0).", "The remaining notes are on the crystal's structure and ground state.", "The crystal lies 6 meV per atom above another structure of this formula, one built by analogy in space group P31m.", "The magnetic order is undecided, since the lowest states are too close to rank with confidence."]}, "run_times": {"this_property": ["r²SCAN relaxation in a fixed cell, 8 runs (8 atoms, 720 k-points, spin-polarised): from 14 s (2 steps) to 33 s (4 steps) on 16 vCPUs, summing to 2.6 min.", "r²SCAN finite-difference Γ-point phonons with their ground state, 3 runs (8 atoms, 720 k-points, spin-polarised): 7.3 to 7.8 min each on 16 vCPUs (AMD EPYC), summing to 23 min.", "Together these used 6.7 vCPU-hours."]}}